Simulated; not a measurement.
{"formula": "Ba3Sn2Sb2", "space_group": "C2/m", "property": "orbital make-up of the electronic states", "method": {"name": "r²SCAN+rVV10, with Löwdin's projections of the states", "program": "our DFT code", "known_error": "In our tests on 61 crystals, our DFT code and VASP agreed within 0.05 eV on a centre and 1 point on a share nine times in ten, but another choice of orbitals often changes a share by 10 to 60% of itself, and typically moves a centre by 0.1 eV, or by 0.3 for an early metal's d and 0.7 for a metal's p."}, "notes": ["Our DFT code projects the states on free atoms' orbitals, made orthogonal by Löwdin's method, and our own script averages over energy, so counts and shares are approximate.", "A shell's centre is the mean energy of the middle 80% of its filled states, over all its element's atoms, and its marks are the means around their 10% and 90% points. Its count includes its share of the bonds, so a formally empty shell has one too.", "Energies are from the valence-band top, and states are counted down to −17 eV. A shell may have gaps between its marks, so its centre is a mean and needn't be a level. Weight in a distant band can pull a mark far out, and the centre too.", "The shares of the highest filled and the lowest empty state are means over any states that are degenerate with them. Those within 0.3 eV can differ, since a flatter band nearby can outweigh that state.", "The rest of the states lies in shells that aren't named, such as most elements' outer s, or in no orbital, as between the atoms. Most metals' empty p shells aren't projected on, so their neighbours' counts and shares take in part of that weight.", "The empty d shell of Ba is projected on for the shares, and not for the counts.", "The d shell of Ba is wide enough to take in part of the neighbours' states, so its weight in the filled states can be too high.", "These states are calculated without spin–orbit coupling, which would split Ba 5p, Sb 5p and Sn 5p, and could mix or swap the make-up of the band edges."], "caution": "The crystal's structure or ground state is in some doubt; see the notes after the results.", "values": {"filled_shells": {"Ba 5p": {"electrons_per_atom": 6.0, "centre_eV": -14.03, "lower_mark_eV": -14.4, "upper_mark_eV": -13.6}, "Sn 5s": {"electrons_per_atom": 1.6, "centre_eV": -7.5, "lower_mark_eV": -9.7, "upper_mark_eV": -3.8}, "Sn 5p": {"electrons_per_atom": 3.1, "centre_eV": null, "lower_mark_eV": null, "upper_mark_eV": -0.8}, "Sb 5s": {"electrons_per_atom": 1.7, "centre_eV": -8.85, "lower_mark_eV": -9.7, "upper_mark_eV": -6.6}, "Sb 5p": {"electrons_per_atom": 4.5, "centre_eV": -1.86, "lower_mark_eV": -3.8, "upper_mark_eV": -0.8}}, "shares_within_0.3_eV_of_the_valence_band_top_percent": {"Ba 5d": 31, "Sb 5p": 31, "Sn 5p": 31, "Sn 5s": 3, "the rest": 4}, "shares_within_0.3_eV_of_the_conduction_band_bottom_percent": {"Ba 5d": 32, "Sn 5p": 28, "Sn 5s": 17, "Sb 5p": 12, "Sb 5s": 1, "the rest": 10}, "shares_of_the_highest_filled_state_percent": {"Sn 5p": 37, "Ba 5d": 35, "Sb 5p": 17, "Sn 5s": 4, "Sb 5s": 1, "the rest": 6}, "shares_of_the_lowest_empty_state_percent": {"Sn 5s": 28, "Sn 5p": 22, "Sb 5p": 16, "Ba 5d": 15, "Sb 5s": 2, "the rest": 17}}, "structure": {"cell": {"a": 13.076, "b": 4.805, "c": 9.747, "beta": 120.39}, "sites": [["Ba", "2a", 0, 0, 0], ["Ba", "4i", 0.165, 0, 0.6199], ["Sn", "4i", 0.2906, 0, 0.1045], ["Sb", "4i", 0.4581, 0, 0.7012]], "relaxed_in": "r²SCAN+rVV10", "starting_structure": "a calculated one from the Alexandria database"}, "ground_state": {"method": "r²SCAN+rVV10", "program": "our DFT code", "energy_above_hull_meV_per_atom": 31, "magnetic_order": "none"}, "notes_on_the_results": {"notes": ["Part of Sn 5p lies far down, among the s bands, which pull its lower mark down to −8.0 eV, and can pull its centre too, which comes out at −2.71 eV, so neither is given as a value.", "The highest energy at which Ba 5p holds most of the states is −13.68 eV, and the next band begins 3.50 eV above that.", "The remaining notes are on the crystal's structure and ground state.", "In r²SCAN+rVV10, a gap as narrow as this crystal's is often half the real one, or less."]}, "run_times": {"this_property": ["Our DFT code, r²SCAN+rVV10 single point with density of states, 2 runs (7 atoms, 7×7×7 k-mesh, 13×13×13 k-mesh for the density of states): 67 s each on 16 vCPUs (AMD EPYC).", "Of these, the runs added for the analysis of the shells (methods run: r²SCAN+rVV10) used 18 vCPU-minutes.", "Of these, the runs added for the analysis of the band edges (methods run: r²SCAN+rVV10) used 18 vCPU-minutes.", "A calculation may also rest on runs that weren't added for it."]}}